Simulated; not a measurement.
{"formula": "RbKH2", "space_group": "R-3m", "property": "band gap", "method": {"name": "HSE06, without phonons or spin–orbit coupling, but for the values that name the coupling", "program": "dft", "known_error": "In our tests on crystals other than halides to which it gave 4 to 6 eV, HSE06 missed 14 measured band gaps by 0.4 eV on average, nearly always too narrow, and 28 edges of absorption by as much, either way."}, "structure": {"cell": {"a": 4.118, "c": 20.262}, "sites": [["Rb", "3a", 0, 0, 0], ["K", "3b", 0, 0, 0.5], ["H", "6c", 0, 0, 0.2457]], "relaxed_in": "r²SCAN", "starting_structure": "a calculated one from the Alexandria database"}, "values": {"band_gap_eV": 4.13, "gap_type": "direct", "valence_top_at": "Γ", "conduction_bottom_at": "Γ", "least_direct_gap_eV": 4.13, "band_gap_with_spin_orbit_eV": 4.13}, "ground_state": {"method": "r²SCAN", "program": "dft", "energy_above_hull_meV_per_atom": 4, "band_gap_eV": 3.54, "magnetic_order": "none"}, "notes_on_the_results": {"notes": ["Spin–orbit coupling doesn't change the gap in r²SCAN on this structure, and so is taken not to change HSE06's."]}, "run_times": {"this_property": ["HSE06 single point with band energies (4 atoms, 64 k-points, bands at 1 k-point): 8 s on 16 vCPUs (Intel Xeon).", "r²SCAN+SOC single point with band energies (4 atoms, 108 k-points, with a search for the band edges over many further k-points): 4 s on 16 vCPUs (Intel Xeon).", "Together these used 3.2 vCPU-minutes.", "Of these, the runs added for a study of the band edges with spin–orbit coupling (methods run: r²SCAN+SOC) used 64 vCPU-seconds.", "A calculation may also rest on runs that weren't added for it."]}}